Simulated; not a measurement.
{"formula": "Ag3Au6Ga", "space_group": "P2_1/m", "property": "plasma frequency and Fermi velocity", "method": {"name": "r²SCAN", "program": "The DFT code and BoltzTraP2 26.3.1", "known_error": "In our tests on 28 metals, its plasma frequencies missed the measured ones by 13% in the median and were mostly too high, most of all in the magnets Fe and FeSn, at 1.7 and 2.6 times the measured."}, "notes": ["BoltzTraP2 interpolated the bands from 9503 irreducible k-points. The sums over the Fermi surface are at 300 K, without spin–orbit coupling. The plasma frequency is Drude's, unscreened. All electrons are taken to have one mean free path λ, which isn't calculated. Correlations that make electrons heavier are left out."], "caution": "Some of these results are doubtful; see the notes after them.", "values": {"plasma_frequency_eV": 6.27, "rms_fermi_velocity_1e5_m_per_s": 9.67, "resistivity_times_mean_free_path_1e-16_ohm_m2": 12.7, "lowest_plasma_frequency_eV": 5.82, "highest_plasma_frequency_eV": 6.64, "resistivity_times_mean_free_path_along_best_axis_1e-16_ohm_m2": 11.4, "resistivity_times_mean_free_path_along_worst_axis_1e-16_ohm_m2": 14.9}, "structure": {"cell": {"a": 9.178, "b": 4.131, "c": 9.169, "beta": 92.52}, "sites": [["Ag", "2e", 0.0547, 0.25, 0.3997], ["Ag", "2e", 0.2535, 0.25, 0.0186], ["Ag", "2e", 0.841, 0.25, 0.7905], ["Au", "2e", 0.1401, 0.25, 0.7089], ["Au", "2e", 0.3781, 0.25, 0.3371], ["Au", "2e", 0.5492, 0.25, 0.889], ["Au", "2e", 0.6574, 0.25, 0.1843], ["Au", "2e", 0.7498, 0.25, 0.4892], ["Au", "2e", 0.9524, 0.25, 0.0943], ["Ga", "2e", 0.4229, 0.25, 0.6249]], "relaxed_in": "r²SCAN", "starting_structure": "a calculated one from the Alexandria database"}, "ground_state": {"method": "r²SCAN", "program": "dft", "energy_above_hull_meV_per_atom": 29, "magnetic_order": "none"}, "notes_on_the_results": {"notes": ["The plasma frequency is 6.64 eV along b, 6.31 at 9° from c and 5.82 at 9° from the normal to the bc plane, with a root mean square of 6.27. On their own k-mesh, these sums have 0.28 states per eV and atom at the Fermi level.", "The resistivity times λ is 11.4 × 10⁻¹⁶ Ω m² along b, 12.3 at 18° from c and 14.9 at 18° from the normal to the bc plane, with a harmonic mean of 12.7.", "These figures aren't quite converged: between the two densest k-meshes that were used, the lowest, the middle and the highest plasma frequency differ by 0.16, 0.21 and 0.26 eV, and their root mean square by 3%."]}, "run_times": {"this_property": ["r²SCAN single point with band energies, 38 runs (20 atoms, 126 k-points): from 31 s (bands at 65 k-points) to 2.1 min (bands at 320 k-points) on 16 vCPUs (Intel Xeon), summing to 58 min.", "BoltzTraP2, band interpolation and Boltzmann transport, 4 runs (20 atoms): from 7 s (7 bands, 65 irreducible k-points) to 25 s (10 bands, 1,200 irreducible k-points) on 4 vCPUs (AMD EPYC), summing to 51 s.", "BoltzTraP2, band interpolation and Boltzmann transport, 2 runs (20 atoms, 10 bands): 33 s (3,334 irreducible k-points) and 4.3 min (9,503 irreducible k-points) on 32 vCPUs (AMD EPYC).", "Together these used 18 vCPU-hours."]}}